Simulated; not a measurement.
{"material": "amorphous SiO₂/largely crystalline HfO₂ with an oxide layer of 50% Ge and 50% Y", "family": "dipole layers between amorphous silica and largely crystalline hafnia", "design": {"dopant": "Y", "codopant": "Ge", "share": 50}, "added_cations_1e14_per_cm2": {"Ge": 3.63, "Y": 3.63}, "method": "Learned potentials made this structure. NEP89 quenched the two films, and PET-MAD relaxed them, and then, with every mass set to 25 u, melted the middle of the stack at 5000 K, held it at 3200 K for 4.5 ps, cooled it to 1400 K in 9 ps and then to 100 K, and relaxed it. r²SCAN at 500 eV (PAW, Γ point, dipole correction) then relaxed it for up to 12 steps, towards 0.12 eV/Å. Atoms tagged 0 stayed where the potentials put them, and those tagged 2 moved as one body. The undoped stacks' and crystalline oxides' values were calculated beforehand in the DFT code, with the same PAW files. A threshold shift is the vacuum step of a blank, which is the same stack with a layer of HfO₂, less this stack's.", "check_against_measurements": "This method missed its check: for six elements, differences between mean shifts were 0.32 V off, where 0.25 was allowed and predicting no change gives 0.44. That supports a large change's direction, and not its size. The other quantities are unchecked. No measured shift was compared for Ge. Measured with Y alone, in other stacks: −0.14 V for 0.1 nm of its oxide, and −0.22 V for 0.7 nm (Zheng et al., IEEE Transactions on Electron Devices, 2022).", "limits": "There is no silicon channel, gate metal or fixed charge, and the layer was put at the interface by hand. The potentials have no explicit long-range electrostatics. PET-MAD's energies favour large dipoles more than r²SCAN's do, so it probably exaggerates differences between layers. The slab's free faces can set its gap. The melt's height is fixed by an assumed volume for each oxide, which the added thickness mostly repeats.", "note": "This is one small glass. Its step scatters from glass to glass by 0.6 to 1.2 V, depending on the layer, so only the mean of many is a prediction. A state's shares are as the DFT code divides it among the atoms, and another division would give other shares.", "zero_of_the_shifts": "The blank only adds HfO₂ to HfO₂, which should shift nothing, yet its vacuum step lies 0.26 ± 0.05 V from that of the stack with no layer, for an unknown cause. So the zero of these shifts is unsure by about that much, and those from the blank were mostly more negative than the measured ones. This layer's mean shift is negative from the blank and positive from the stack with no layer, so the calculation doesn't show which way it moves a threshold.", "threshold_shift_of_all_cells_V": {"mean": -0.162, "standard_error": 0.073, "cells": 127, "mean_from_the_stack_with_no_layer": 0.098}, "r2SCAN": {"vacuum_step_hafnia_less_silica_eV": -1.056, "slab_gap_eV": 4.306, "highest_filled_state_shares": {"O": 0.95, "Si": 0.0, "Hf": 0.03, "Ge": 0.02, "Y": 0.0}, "lowest_empty_state_shares": {"O": 0.48, "Si": 0.02, "Hf": 0.4, "Ge": 0.08, "Y": 0.02}, "threshold_shift_V": -0.562, "largest_force_left_eV_per_angstrom": 0.11, "dopants": {"Ge": {"effective_coordination_number": 4.15, "oxygen_bond_angstrom": 1.784, "share_of_its_oxygens_on_Si": 0.29, "share_of_its_oxygens_on_Hf": 0.59}, "Y": {"effective_coordination_number": 4.6, "oxygen_bond_angstrom": 2.221, "share_of_its_oxygens_on_Si": 0.41, "share_of_its_oxygens_on_Hf": 0.65}}, "Si_O_Si_bridges": 42, "oxygens_on_one_Si": 12, "O_O_bonds": 0}, "structure_from_the_learned_potentials": {"cell_angstrom": [10.5, 10.5, 29.0], "elements": "O O O O O O Si Si O Si Si O Si Si O O O Si O O O O O Si O Si O O O O O O Si O O Si Si Si O Si O O O O Si O O O Si O O Si Si Si O Si O O O Si O Si O O O Si O O O Si O O O Hf O Hf O O Hf O O O O O Hf Hf O O O O O O Hf O Hf O O O O Hf O O O O O O Hf Hf Hf Hf O O Hf O O O Hf Hf O O O Hf O O O Hf Hf Hf O Hf O O O Hf Hf O O Hf O O O O O Hf O Ge Y Y O O O Ge O O O O O Y Y Ge O O O O Ge O", "tags": "0100101101011100000011111000011001011101100101010000111000100011111111112112211222121222121121121111222111121211222221222121222221211211121121111111111111111111111111", "positions_angstrom": [[6.141, 8.973, 7.3], [9.232, 6.266, 10.672], [9.391, 1.949, 9.06], [10.166, 5.298, 6.254], [0.933, 7.605, 9.77], [6.963, 2.756, 8.412], [8.344, 3.223, 9.184], [10.164, 10.032, 11.905], [1.742, 6.793, 5.482], [4.368, 8.838, 10.548], [8.683, 5.002, 6.86], [8.923, 0.21, 11.107], [9.69, 7.654, 16.401], [6.578, 1.74, 14.389], [5.403, 3.307, 6.455], [3.148, 7.397, 7.659], [1.824, 9.548, 7.983], [3.17, 6.574, 6.254], [3.683, 3.306, 8.432], [4.172, 9.455, 9.049], [5.684, 9.259, 11.408], [5.064, 0.28, 18.394], [6.642, 5.873, 10.612], [1.439, 4.449, 12.23], [4.415, 7.192, 10.334], [0.199, 6.823, 6.004], [8.494, 9.266, 6.576], [4.538, 7.1, 5.526], [6.724, 8.22, 5.005], [3.291, 1.77, 10.659], [0.309, 3.594, 13.106], [7.877, 6.436, 6.639], [0.592, 8.653, 8.57], [0.995, 5.998, 11.955], [10.077, 9.801, 9.053], [9.028, 0.418, 9.505], [2.571, 0.662, 11.654], [6.158, 9.658, 12.909], [7.638, 0.006, 8.814], [8.031, 5.299, 11.25], [6.478, 0.741, 13.087], [3.407, 5.007, 6.506], [8.854, 4.558, 8.434], [3.125, 5.345, 16.325], [5.357, 8.448, 5.943], [8.206, 7.23, 16.967], [4.016, 9.436, 6.285], [1.876, 3.864, 10.74], [8.147, 7.855, 5.794], [7.968, 3.675, 6.175], [6.979, 1.038, 6.467], [7.304, 10.127, 7.288], [3.298, 3.332, 10.078], [5.178, 5.756, 9.957], [9.526, 7.871, 14.786], [4.506, 4.257, 7.421], [0.11, 7.644, 7.406], [5.345, 5.358, 8.335], [5.0, 9.348, 14.073], [3.329, 9.028, 7.734], [9.567, 7.525, 5.026], [6.842, 2.643, 6.803], [8.164, 3.732, 10.702], [9.85, 10.148, 13.499], [4.373, 4.472, 10.618], [8.706, 9.157, 14.199], [2.652, 4.267, 13.324], [5.969, 3.195, 14.103], [8.078, 5.246, 12.833], [0.107, 7.023, 11.055], [0.972, 0.36, 11.413], [10.5, 3.484, 15.923], [10.375, 3.658, 23.993], [6.653, 9.398, 18.704], [1.556, 4.953, 18.397], [10.373, 10.348, 22.468], [5.124, 9.23, 22.181], [8.349, 10.468, 18.306], [8.679, 6.402, 19.906], [5.123, 6.508, 21.982], [5.124, 3.978, 22.172], [6.872, 3.659, 23.991], [8.106, 9.925, 15.447], [8.623, 9.233, 22.175], [5.005, 1.664, 19.822], [6.873, 5.097, 22.462], [10.376, 6.464, 23.933], [10.371, 1.215, 23.945], [1.521, 2.477, 17.901], [1.622, 9.228, 22.176], [10.464, 5.416, 20.434], [3.244, 2.728, 19.74], [1.623, 7.756, 23.565], [6.899, 2.57, 19.849], [3.111, 3.696, 17.693], [8.624, 3.983, 22.179], [10.293, 10.45, 20.237], [5.926, 5.877, 17.979], [3.334, 0.214, 20.278], [3.315, 9.442, 18.498], [5.131, 1.257, 21.984], [8.623, 6.51, 21.979], [3.37, 8.904, 23.995], [10.303, 2.553, 19.777], [4.766, 8.373, 19.374], [0.281, 6.438, 16.564], [7.01, 3.953, 18.306], [1.623, 2.509, 23.57], [8.552, 1.36, 19.77], [5.123, 7.757, 23.568], [5.088, 3.231, 18.122], [7.17, 7.756, 19.738], [10.376, 5.095, 22.462], [3.374, 6.462, 23.937], [1.628, 6.505, 21.979], [10.372, 8.905, 23.992], [3.373, 10.342, 22.467], [5.305, 6.548, 19.841], [6.873, 6.465, 23.936], [6.874, 8.906, 23.994], [8.624, 1.263, 21.984], [1.506, 2.668, 14.661], [1.625, 3.976, 22.175], [6.864, 5.207, 20.292], [3.375, 3.656, 23.992], [3.374, 5.094, 22.462], [8.623, 7.76, 23.564], [5.125, 2.511, 23.566], [3.376, 1.214, 23.936], [1.606, 1.516, 19.783], [1.62, 1.256, 21.987], [1.832, 8.54, 19.794], [2.159, 7.713, 14.922], [6.874, 10.348, 22.469], [10.389, 3.779, 18.014], [5.807, 1.02, 15.655], [10.297, 9.022, 17.129], [8.624, 2.51, 23.57], [6.828, 0.097, 20.38], [1.484, 0.023, 18.328], [6.878, 1.216, 23.944], [10.293, 8.418, 11.827], [3.156, 2.95, 15.761], [1.611, 6.495, 19.776], [10.092, 7.673, 19.329], [0.339, 9.238, 18.963], [8.696, 4.088, 14.471], [2.192, 9.825, 14.659], [3.206, 9.637, 11.442], [3.468, 5.715, 20.207], [8.807, 5.007, 18.503], [5.235, 9.87, 15.784], [5.681, 6.376, 15.097], [7.515, 8.786, 13.163], [8.589, 2.523, 17.864], [0.87, 0.922, 15.347], [8.15, 2.022, 14.785], [4.427, 4.603, 14.582], [9.329, 0.875, 16.361], [6.742, 6.314, 16.427], [7.433, 4.636, 16.282], [3.549, 9.885, 16.379], [2.559, 7.526, 17.83], [2.6, 1.096, 13.235], [2.074, 6.754, 16.34], [6.015, 8.76, 16.856]]}, "structure_after_r2SCAN": {"cell_angstrom": [10.5, 10.5, 29.0], "elements": "O O O O O O Si Si O Si Si O Si Si O O O Si O O O O O Si O Si O O O O O O Si O O Si Si Si O Si O O O O Si O O O Si O O Si Si Si O Si O O O Si O Si O O O Si O O O Si O O O Hf O Hf O O Hf O O O O O Hf Hf O O O O O O Hf O Hf O O O O Hf O O O O O O Hf Hf Hf Hf O O Hf O O O Hf Hf O O O Hf O O O Hf Hf Hf O Hf O O O Hf Hf O O Hf O O O O O Hf O Ge Y Y O O O Ge O O O O O Y Y Ge O O O O Ge O", "tags": "0100101101011100000011111000011001011101100101010000111000100011111111112112211222121222121121121111222111121211222221222121222221211211121121111111111111111111111111", "positions_angstrom": [[6.141, 8.973, 7.3], [9.308, 6.299, 10.542], [9.391, 1.949, 9.06], [10.166, 5.298, 6.254], [1.029, 7.608, 9.726], [6.963, 2.756, 8.412], [8.349, 3.222, 9.183], [10.331, 10.068, 11.811], [1.742, 6.793, 5.482], [4.467, 8.815, 10.512], [8.683, 5.002, 6.86], [9.049, 0.275, 11.107], [10.011, 7.675, 16.139], [6.805, 1.775, 14.063], [5.403, 3.307, 6.455], [3.148, 7.397, 7.659], [1.824, 9.548, 7.983], [3.17, 6.574, 6.254], [3.683, 3.306, 8.432], [4.172, 9.455, 9.049], [5.876, 9.224, 11.193], [5.445, 0.367, 18.058], [6.704, 5.918, 10.569], [1.574, 4.494, 12.105], [4.449, 7.169, 10.331], [0.199, 6.823, 6.004], [8.494, 9.266, 6.576], [4.538, 7.1, 5.526], [6.724, 8.22, 5.005], [3.428, 1.781, 10.619], [0.494, 3.589, 12.948], [7.877, 6.436, 6.639], [0.592, 8.653, 8.57], [1.062, 6.024, 11.882], [10.077, 9.801, 9.053], [9.034, 0.422, 9.501], [2.729, 0.656, 11.586], [6.419, 9.662, 12.656], [7.638, 0.006, 8.814], [8.114, 5.359, 11.172], [6.693, 0.758, 12.777], [3.407, 5.007, 6.506], [8.854, 4.558, 8.434], [3.48, 5.428, 16.018], [5.357, 8.448, 5.943], [8.528, 7.299, 16.748], [4.016, 9.436, 6.285], [1.964, 3.904, 10.615], [8.147, 7.855, 5.794], [7.968, 3.675, 6.175], [6.979, 1.038, 6.467], [7.304, 10.127, 7.288], [3.394, 3.333, 10.058], [5.235, 5.755, 9.947], [9.738, 7.82, 14.528], [4.506, 4.257, 7.421], [0.11, 7.644, 7.406], [5.345, 5.358, 8.335], [5.318, 9.313, 13.828], [3.329, 9.028, 7.734], [9.567, 7.525, 5.026], [6.842, 2.643, 6.803], [8.193, 3.764, 10.691], [10.119, 10.166, 13.425], [4.488, 4.445, 10.619], [8.926, 9.128, 14.0], [2.83, 4.348, 13.136], [6.178, 3.215, 13.768], [8.251, 5.367, 12.743], [0.171, 7.04, 10.987], [1.146, 0.346, 11.276], [10.803, 3.607, 15.676], [10.76, 3.814, 23.646], [7.017, 9.483, 18.39], [1.936, 5.048, 18.087], [10.759, 10.504, 22.121], [5.509, 9.386, 21.834], [8.731, 10.521, 17.99], [9.043, 6.524, 19.555], [5.508, 6.664, 21.635], [5.51, 4.134, 21.825], [7.257, 3.815, 23.644], [8.291, 9.892, 15.228], [9.009, 9.389, 21.828], [5.388, 1.771, 19.472], [7.259, 5.253, 22.115], [10.761, 6.62, 23.586], [10.757, 1.371, 23.598], [1.89, 2.584, 17.593], [2.008, 9.384, 21.829], [10.834, 5.551, 20.08], [3.616, 2.829, 19.42], [2.008, 7.912, 23.218], [7.278, 2.681, 19.542], [3.484, 3.786, 17.393], [9.01, 4.139, 21.832], [10.675, 10.565, 19.89], [6.238, 5.961, 17.667], [3.709, 0.329, 19.936], [3.69, 9.522, 18.19], [5.517, 1.413, 21.637], [9.009, 6.666, 21.632], [3.756, 9.06, 23.648], [10.672, 2.651, 19.47], [5.122, 8.483, 19.103], [0.603, 6.468, 16.306], [7.367, 4.056, 18.005], [2.009, 2.665, 23.223], [8.921, 1.464, 19.43], [5.508, 7.913, 23.221], [5.465, 3.301, 17.815], [7.518, 7.864, 19.441], [10.761, 5.251, 22.115], [3.76, 6.618, 23.59], [2.013, 6.661, 21.632], [10.757, 9.061, 23.645], [3.759, 10.498, 22.12], [5.664, 6.661, 19.52], [7.258, 6.621, 23.589], [7.259, 9.062, 23.647], [9.01, 1.419, 21.637], [1.789, 2.739, 14.488], [2.011, 4.132, 21.828], [7.24, 5.327, 19.954], [3.76, 3.812, 23.645], [3.76, 5.25, 22.115], [9.008, 7.916, 23.217], [5.51, 2.667, 23.219], [3.762, 1.37, 23.59], [1.98, 1.611, 19.436], [2.005, 1.412, 21.64], [2.186, 8.655, 19.473], [2.412, 7.757, 14.639], [7.259, 10.504, 22.122], [10.755, 3.882, 17.746], [6.077, 1.048, 15.344], [10.687, 9.073, 16.74], [9.009, 2.666, 23.224], [7.198, 0.215, 20.034], [1.864, 0.114, 17.972], [7.263, 1.372, 23.597], [10.364, 8.45, 11.725], [3.5, 3.028, 15.481], [1.99, 6.612, 19.443], [10.44, 7.798, 18.959], [0.712, 9.35, 18.608], [9.007, 4.111, 14.24], [2.317, 9.875, 14.56], [3.381, 9.635, 11.467], [3.836, 5.814, 19.882], [9.163, 5.088, 18.193], [5.54, 9.89, 15.496], [5.994, 6.451, 14.785], [7.797, 8.819, 12.884], [8.94, 2.597, 17.555], [1.1, 1.037, 15.216], [8.379, 2.051, 14.459], [4.728, 4.699, 14.249], [9.544, 0.928, 16.03], [7.045, 6.423, 16.124], [7.742, 4.735, 15.988], [3.861, 9.94, 16.095], [2.903, 7.6, 17.526], [2.754, 1.132, 13.139], [2.389, 6.798, 16.058], [6.275, 8.76, 16.593]]}, "run_times": ["melt and quench of 2 cells with the learned potential PET-MAD, 64 runs (166 atoms): 2,985 to 5,822 s each on 4 vCPUs (AMD EPYC, Intel Xeon).", "r²SCAN relaxation, 128 runs (166 atoms): 103 to 894 s each on 16 vCPUs (AMD EPYC, Intel Xeon).", "HSE06 single point, 4 runs (166 atoms): 470 to 863 s each on 16 vCPUs (AMD EPYC, Intel Xeon)."]}